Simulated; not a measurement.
{"material": "amorphous Ge₂₈In₁₈Se₅₄", "family": "infrared chalcogenide glasses", "design": {"base": "Se", "second": "Ge", "second_percent": 28, "third": "In", "third_percent": 18, "fourth": null, "fourth_percent": 0}, "nominal_atomic_percent": {"Ge": 28.0, "In": 18.0, "Se": 54.0}, "method": "One cell of this glass, which learned potentials quenched from the melt and DFT then relaxed. One cell's values scatter about the glass's. The melts were cooled under a load, which was chosen to bring six trial glasses near their measured densities. So fast a quench leaves more disorder than a real glass has, and the composition may really crystallise or unmix. VASP then calculated the cells in r²SCAN+rVV10 at one k-point, without spin. A cell counts as relaxed if no force is over 0.15 eV/Å. A learned potential proposes how the ions follow a strain or a field, and directions in which it slides are pinned. That can leave one cell's modulus a fifth too high. The moduli are Voigt's averages, an upper bound. Neighbours are counted within 0.4 Å of the sum of their covalent radii but not across four-membered rings, and their means are over the atoms. The mean bond length averages each kind of bond's median. The formation energy is from the elements' crystals and molecules, whose runs had their own cutoff and k-meshes, with no correction. The electrons' responses are plain r²SCAN's. The spectrum is of independent electrons on a finer mesh, with the empty bands raised by HSE06's shift. Tauc's line is fitted where α is 100,000 to 400,000 per cm. The index is at 1550 nm, from that spectrum alone. The index leaves out the defects' absorption, below the Tauc gap or under 0.25 eV in r²SCAN. A nearly gapless cell's index can be a fifth from the others'.", "check_against_measurements": {"summary": "Against measurements on chalcogenide films and glasses, this method's mean error, and its root-mean-square error in a change, were: density 3% low and 4% (32 cases, and 1 with no value); Young's modulus 14% low and 20% (32 cases); index 7% high and 11% (18 cases); dielectric constant κ 4% high and 24% (8 cases, and 2 with no value); Tauc gap 22% low and 29% (27 cases). Over amorphous materials of all sorts, they were 1% high and 2% for 50 bond lengths, and 1% high and 13% for 53 coordination numbers. Between like materials the Tauc gap did no better than predicting no change. There were too few cases to judge dielectric constant κ. No formation energy or thermal conductivity was compared.", "properties": {"density": {"bar": "met", "least_change_taken_as_resolved": "10%"}, "Young's modulus": {"bar": "missed, with an error in a change of 20%, against a bar of 13% and 44% for predicting no change", "least_change_taken_as_resolved": "22%"}, "refractive index": {"bar": "missed, with an error in a change of 11%, against a bar of 3.5% and 22% for predicting no change", "least_change_taken_as_resolved": "13%"}, "mean bond length": {"bar": "missed, with an error in a change of 2.7% among films, against a bar of 2% and 22% for predicting no change", "least_change_taken_as_resolved": "4%"}, "mean coordination number": {"bar": "missed, with an error in a change of 13% (15% among films), against a bar of 10% and 69% for predicting no change", "least_change_taken_as_resolved": "17%"}}, "failed": {"Tauc gap, between like materials": "an error in a change of 29%, against a bar of 9% and 24% for predicting no change"}}, "atoms_in_the_cell": {"Ge": 28, "In": 18, "Se": 54}, "density_g_per_cm3": 5.139, "youngs_modulus_gpa": 31.018, "mean_coordination": 3.28, "mean_bond_length_angstrom": 2.582, "formation_energy_ev_per_atom": -0.317, "static_dielectric_constant": 20.185, "refractive_index": 3.351, "tauc_gap_ev": 0.723, "bulk_modulus_gpa": 25.432, "shear_modulus_gpa": 11.96, "electronic_dielectric_constant": 9.918, "hse06_gap_between_levels_at_gamma_ev": 1.012, "failures": [], "structure_from_the_learned_potential": {"cubic_cell_side_angstrom": 14.014, "positions_angstrom": {"Ge": [[0.636, 12.69, 9.513], [1.704, 3.721, 7.481], [4.815, 5.699, 6.112], [5.153, 10.722, 12.85], [8.475, 5.298, 1.058], [1.886, 0.127, 6.108], [10.325, 12.201, 5.472], [10.734, 2.969, 13.03], [4.899, 6.575, 13.644], [10.524, 9.206, 3.017], [10.935, 2.603, 9.531], [0.554, 12.829, 4.387], [2.368, 5.432, 5.622], [12.939, 5.371, 5.146], [8.633, 0.299, 1.58], [7.074, 6.311, 11.743], [1.528, 1.743, 13.209], [1.347, 13.197, 2.005], [2.656, 13.948, 8.495], [7.942, 13.595, 13.245], [8.795, 5.628, 9.946], [4.759, 9.299, 10.864], [8.228, 0.603, 9.586], [5.69, 12.178, 7.086], [9.062, 12.438, 3.189], [1.181, 5.83, 3.417], [2.728, 5.233, 0.355], [11.442, 12.552, 9.206]], "In": [[6.439, 8.353, 7.848], [13.383, 9.359, 10.743], [12.059, 1.786, 5.464], [4.138, 13.049, 13.366], [0.427, 9.54, 2.362], [9.277, 4.546, 6.391], [10.068, 9.645, 9.219], [5.325, 13.538, 3.773], [10.55, 3.907, 2.835], [12.703, 6.082, 8.949], [5.127, 2.104, 6.517], [7.584, 9.654, 1.142], [3.201, 9.065, 5.098], [11.371, 7.508, 13.105], [2.945, 7.075, 9.02], [5.947, 2.878, 0.318], [0.206, 5.026, 13.457], [12.311, 12.67, 13.472]], "Se": [[13.929, 2.895, 11.97], [0.587, 10.499, 4.797], [11.041, 5.647, 10.933], [6.0, 0.716, 12.482], [13.342, 12.155, 7.608], [0.219, 1.687, 7.16], [2.194, 13.918, 11.958], [6.067, 5.341, 1.618], [9.51, 2.329, 4.915], [13.96, 7.518, 12.561], [4.97, 9.078, 0.607], [7.036, 8.547, 10.564], [10.333, 0.565, 8.114], [7.562, 11.161, 12.795], [8.516, 3.302, 9.037], [8.234, 3.727, 13.118], [0.242, 1.109, 1.121], [3.156, 7.707, 11.562], [12.765, 8.554, 8.347], [1.48, 10.818, 10.694], [12.945, 13.822, 10.726], [11.774, 4.063, 7.513], [11.703, 4.96, 0.428], [12.25, 13.48, 4.113], [8.498, 7.993, 2.951], [10.622, 1.607, 1.236], [3.624, 13.965, 1.724], [4.099, 9.569, 8.579], [1.687, 7.484, 6.703], [10.166, 11.055, 1.515], [12.309, 8.064, 1.912], [3.518, 3.282, 13.095], [3.919, 11.699, 5.498], [3.284, 1.522, 4.726], [5.631, 7.813, 5.281], [1.103, 5.025, 9.476], [11.012, 9.877, 5.208], [2.725, 4.192, 2.472], [6.828, 1.599, 2.489], [7.548, 10.785, 7.321], [6.859, 11.443, 3.156], [9.608, 0.125, 11.631], [10.626, 6.023, 4.49], [6.792, 0.099, 6.091], [13.131, 3.361, 3.689], [3.5, 2.36, 8.647], [11.189, 9.976, 12.022], [2.505, 7.921, 2.758], [1.007, 11.32, 0.566], [8.868, 6.816, 7.794], [6.437, 4.096, 5.417], [8.612, 7.298, 13.504], [4.769, 13.023, 9.143], [5.144, 5.737, 8.49]]}}, "structure_relaxed_by_dft": {"cubic_cell_side_angstrom": 13.93, "positions_angstrom": {"Ge": [[0.512, 12.427, 9.093], [2.034, 3.44, 7.831], [4.973, 5.774, 5.994], [5.088, 10.72, 12.756], [8.313, 5.292, 1.11], [1.757, 0.063, 6.215], [10.466, 12.259, 5.3], [10.524, 2.946, 12.893], [4.891, 6.603, 13.592], [10.424, 9.126, 3.017], [10.91, 2.482, 9.349], [0.671, 12.663, 4.332], [2.532, 5.226, 5.841], [12.966, 5.235, 5.072], [8.501, 0.33, 1.571], [6.939, 6.255, 11.57], [1.454, 1.746, 13.128], [1.416, 13.012, 1.955], [2.393, 0.2, 8.674], [7.79, 13.576, 13.188], [8.788, 5.666, 9.872], [4.788, 9.274, 10.818], [8.048, 0.696, 9.625], [5.619, 12.185, 7.209], [8.989, 12.381, 3.137], [1.423, 5.675, 3.63], [2.713, 5.236, 0.42], [11.08, 12.436, 9.166]], "In": [[6.441, 8.471, 7.815], [13.246, 9.192, 10.65], [12.051, 1.516, 5.009], [4.013, 13.025, 13.167], [0.459, 9.374, 2.286], [9.299, 4.521, 6.363], [10.086, 9.525, 8.873], [5.195, 13.5, 3.916], [10.419, 3.957, 2.796], [12.822, 5.841, 8.972], [5.234, 2.209, 6.57], [7.512, 9.615, 1.161], [3.236, 8.987, 5.018], [11.194, 7.446, 12.974], [3.018, 7.068, 8.972], [5.766, 2.873, 0.395], [0.167, 5.049, 13.503], [12.307, 12.698, 13.197]], "Se": [[13.692, 2.905, 12.002], [0.638, 10.323, 4.735], [10.991, 5.524, 10.892], [5.881, 0.811, 12.388], [12.772, 11.615, 7.534], [13.797, 1.396, 6.876], [1.923, 13.76, 11.886], [5.927, 5.302, 1.732], [9.518, 2.268, 4.831], [13.847, 7.56, 12.654], [4.892, 9.14, 0.65], [7.091, 8.59, 10.589], [9.988, 0.543, 8.013], [7.494, 11.184, 12.722], [8.49, 3.346, 8.968], [8.027, 3.736, 13.057], [0.283, 1.058, 1.162], [3.254, 7.665, 11.577], [12.733, 8.294, 8.261], [1.331, 10.735, 10.587], [12.797, 13.713, 10.4], [11.824, 3.978, 7.411], [11.53, 4.977, 0.423], [12.297, 13.147, 3.638], [8.402, 7.892, 2.944], [10.48, 1.63, 1.212], [3.663, 13.819, 1.694], [4.017, 9.616, 8.608], [1.794, 7.417, 6.62], [10.058, 10.945, 1.461], [12.179, 7.985, 1.892], [3.425, 3.291, 12.931], [3.92, 11.585, 5.547], [3.31, 1.503, 4.832], [5.715, 7.927, 5.166], [1.353, 5.093, 9.671], [10.826, 9.843, 5.21], [2.754, 4.001, 2.453], [6.749, 1.64, 2.54], [7.582, 10.869, 7.588], [6.793, 11.411, 3.19], [9.513, 0.257, 11.674], [10.624, 6.025, 4.485], [6.792, 0.108, 6.086], [13.032, 3.361, 3.446], [4.31, 2.95, 8.812], [10.921, 9.831, 11.735], [2.554, 7.766, 2.702], [1.031, 11.159, 0.478], [8.964, 6.847, 7.747], [6.597, 4.152, 5.293], [8.44, 7.241, 13.437], [4.586, 13.03, 9.163], [5.424, 6.037, 8.389]]}}, "run_times": ["melt and quench on a learned NEP in LAMMPS, and an anneal on PET-MAD-S 1.6, 6 runs (100 atoms): 767 to 1,012 s each on 4 vCPUs (Intel Xeon).", "r²SCAN+rVV10 relaxation in VASP, 5 runs (100 atoms): 651 to 1,509 s each on 16 vCPUs (AMD EPYC, Intel Xeon).", "r²SCAN response to a field in VASP, 3 runs (100 atoms): 1,504 to 3,236 s each on 16 vCPUs (AMD EPYC, Intel Xeon).", "r²SCAN+rVV10 force constants in VASP, 3 runs (100 atoms): 510 to 587 s each on 16 vCPUs (AMD EPYC, Intel Xeon).", "r²SCAN+rVV10 elastic constants in VASP, 5 runs (100 atoms): 813 to 1,467 s each on 16 vCPUs (AMD EPYC).", "HSE06 levels in VASP, 3 runs (100 atoms): 133 to 187 s each on 16 vCPUs (AMD EPYC, Intel Xeon).", "r²SCAN optical spectrum in VASP, 3 runs (100 atoms): 503 to 761 s each on 16 vCPUs (AMD EPYC)."]}